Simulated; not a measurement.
{"material": "amorphous SiO₂/largely crystalline HfO₂ with an oxide layer of 75% Ca and 25% W", "family": "dipole layers between amorphous silica and largely crystalline hafnia", "design": {"dopant": "W", "codopant": "Ca", "share": 75}, "added_cations_1e14_per_cm2": {"Ca": 5.44, "W": 1.81}, "method": "Learned potentials made this structure. NEP89 quenched the two films, and PET-MAD relaxed them, and then, with every mass set to 25 u, melted the middle of the stack at 5000 K, held it at 3200 K for 4.5 ps, cooled it to 1400 K in 9 ps and then to 100 K, and relaxed it. r²SCAN at 500 eV (PAW, Γ point, dipole correction) then relaxed it for up to 12 steps, towards 0.12 eV/Å. Atoms tagged 0 stayed where the potentials put them, and those tagged 2 moved as one body. The undoped stacks' and crystalline oxides' values were calculated beforehand in the DFT code, with the same PAW files. A threshold shift is the vacuum step of a blank, which is the same stack with a layer of HfO₂, less this stack's.", "check_against_measurements": "This method missed its check: for six elements, differences between mean shifts were 0.32 V off, where 0.25 was allowed and predicting no change gives 0.44. That supports a large change's direction, and not its size. The other quantities are unchecked. No measured shift was compared for Ca. No measured shift was compared for W.", "limits": "There is no silicon channel, gate metal or fixed charge, and the layer was put at the interface by hand. The potentials have no explicit long-range electrostatics. PET-MAD's energies favour large dipoles more than r²SCAN's do, so it probably exaggerates differences between layers. The slab's free faces can set its gap. The melt's height is fixed by an assumed volume for each oxide, which the added thickness mostly repeats.", "note": "This is one small glass. Its step scatters from glass to glass by 0.6 to 1.2 V, depending on the layer, so only the mean of many is a prediction. A state's shares are as the DFT code divides it among the atoms, and another division would give other shares.", "zero_of_the_shifts": "The blank only adds HfO₂ to HfO₂, which should shift nothing, yet its vacuum step lies 0.26 ± 0.05 V from that of the stack with no layer, for an unknown cause. So the zero of these shifts is unsure by about that much, and those from the blank were mostly more negative than the measured ones.", "threshold_shift_of_all_cells_V": {"mean": -0.67, "standard_error": 0.084, "cells": 128, "mean_from_the_stack_with_no_layer": -0.406}, "r2SCAN": {"vacuum_step_hafnia_less_silica_eV": -1.059, "slab_gap_eV": 2.764, "highest_filled_state_shares": {"Si": 0.01, "O": 0.95, "Hf": 0.02, "W": 0.0, "Ca": 0.02}, "lowest_empty_state_shares": {"Si": 0.01, "O": 0.4, "Hf": 0.02, "W": 0.55, "Ca": 0.02}, "threshold_shift_V": -0.468, "largest_force_left_eV_per_angstrom": 0.118, "dopants": {"Ca": {"effective_coordination_number": 4.86, "oxygen_bond_angstrom": 2.334, "share_of_its_oxygens_on_Si": 0.52, "share_of_its_oxygens_on_Hf": 0.48}, "W": {"effective_coordination_number": 4.53, "oxygen_bond_angstrom": 1.827, "share_of_its_oxygens_on_Si": 0.3, "share_of_its_oxygens_on_Hf": 0.4}}, "Si_O_Si_bridges": 42, "oxygens_on_one_Si": 12, "O_O_bonds": 0}, "structure_from_the_learned_potentials": {"cell_angstrom": [10.5, 10.5, 29.0], "elements": "Si Si O O Si O Si O Si Si O O O O O O Si O O Si O O Si O O O O O Si O O O O Si O O Si Si O O Si O Si Si O O Si Si O O O O O O Si O O O O O O O Si O O Si O Si Si O O Si O O O Hf Hf O Hf Hf O Hf Hf O O O O O O Hf O O O O O O O O O Hf Hf O O O Hf Hf O O O Hf O O O O Hf O Hf O O Hf Hf O Hf Hf Hf Hf O O O O O Hf O Hf O O O O O Hf O O O Hf O W O O O Ca Ca O O O O O Ca W O Ca Ca O Ca O", "tags": "10101111000111100010000110110000000110011110001110101001110001100001000111221222111212212211122122212112111212222121112212112121112222112121112211111111111111111111", "positions_angstrom": [[2.54, 4.54, 12.684], [3.743, 7.962, 6.129], [0.5, 9.469, 12.485], [6.683, 7.696, 8.024], [0.064, 4.982, 10.897], [1.292, 7.921, 9.41], [9.535, 8.78, 12.253], [2.701, 5.598, 9.18], [7.82, 4.75, 7.182], [2.595, 2.684, 7.458], [5.491, 1.182, 6.295], [0.178, 4.014, 18.23], [9.327, 5.278, 14.664], [4.778, 8.664, 13.769], [8.24, 9.484, 12.754], [7.615, 5.301, 8.7], [2.109, 6.927, 8.438], [10.08, 1.79, 8.294], [6.361, 6.606, 10.478], [6.416, 6.373, 8.908], [4.412, 10.348, 8.257], [3.906, 3.559, 7.777], [4.159, 0.345, 6.721], [1.776, 9.723, 16.39], [9.656, 7.271, 12.943], [9.396, 4.462, 7.018], [4.28, 1.463, 10.4], [5.878, 9.872, 10.432], [6.806, 7.455, 6.412], [1.114, 6.364, 7.306], [6.284, 1.548, 8.792], [2.072, 2.208, 8.894], [2.573, 7.153, 5.277], [4.028, 4.717, 8.898], [5.128, 5.672, 8.245], [0.045, 3.487, 10.232], [10.169, 7.723, 9.454], [6.64, 1.864, 7.226], [7.368, 5.939, 6.156], [1.251, 0.923, 13.994], [1.453, 0.251, 12.415], [2.973, 3.102, 11.961], [2.083, 0.562, 15.497], [9.496, 8.738, 6.484], [3.752, 9.564, 5.829], [1.523, 3.654, 6.785], [4.223, 10.148, 13.572], [0.623, 2.081, 9.622], [4.678, 4.098, 10.234], [0.493, 5.216, 5.089], [9.344, 4.838, 12.061], [6.892, 3.44, 6.949], [1.458, 5.265, 11.64], [9.544, 8.254, 8.045], [1.056, 6.641, 5.714], [10.072, 6.112, 9.851], [9.459, 8.542, 10.622], [0.87, 1.188, 11.098], [3.296, 7.754, 7.693], [2.926, 1.389, 6.568], [8.011, 1.134, 6.829], [2.113, 1.896, 16.43], [4.386, 2.811, 11.233], [10.473, 7.84, 5.532], [5.292, 7.533, 5.796], [9.605, 1.288, 6.8], [10.063, 10.273, 6.419], [5.257, 0.468, 9.523], [0.107, 3.94, 6.081], [7.954, 8.522, 5.942], [10.096, 2.412, 5.692], [8.829, 5.943, 13.25], [2.794, 7.512, 18.126], [8.364, 9.292, 20.188], [1.835, 4.06, 22.094], [8.555, 0.559, 23.476], [5.398, 5.71, 14.498], [4.553, 7.565, 21.901], [3.308, 0.562, 23.486], [5.969, 2.311, 22.375], [8.278, 0.256, 18.142], [1.468, 9.187, 18.416], [1.552, 2.395, 18.443], [9.806, 4.064, 21.89], [0.481, 2.391, 20.245], [9.805, 0.562, 21.894], [4.604, 2.315, 23.852], [5.652, 9.264, 20.292], [4.554, 0.565, 21.898], [0.722, 5.812, 22.376], [1.641, 4.067, 13.939], [7.949, 2.638, 13.443], [8.453, 2.378, 19.643], [9.803, 7.563, 21.891], [1.834, 7.564, 22.096], [0.586, 0.59, 18.378], [9.852, 2.314, 23.85], [7.412, 9.312, 23.9], [7.412, 5.807, 23.905], [6.984, 9.333, 18.674], [5.969, 9.312, 22.378], [0.971, 5.528, 16.481], [6.748, 1.597, 15.629], [2.162, 2.312, 23.911], [9.402, 7.51, 19.784], [9.505, 0.556, 19.728], [3.191, 2.108, 19.496], [2.163, 9.312, 23.91], [0.398, 9.27, 20.199], [3.307, 7.562, 23.488], [7.084, 0.561, 22.084], [4.554, 4.069, 21.9], [1.834, 0.562, 22.098], [3.145, 5.819, 19.986], [0.721, 2.311, 22.379], [5.603, 2.353, 20.248], [6.767, 6.006, 18.063], [5.639, 5.932, 20.097], [9.853, 9.308, 23.85], [8.558, 7.558, 23.477], [9.445, 4.042, 19.886], [7.411, 2.309, 23.899], [4.496, 0.596, 19.808], [4.255, 7.565, 19.742], [0.72, 9.311, 22.379], [1.644, 5.86, 18.588], [7.084, 4.062, 22.085], [0.278, 7.517, 18.3], [10.082, 2.946, 15.829], [2.782, 4.156, 18.132], [7.081, 7.56, 22.092], [3.307, 4.061, 23.487], [9.853, 5.809, 23.847], [8.557, 4.059, 23.475], [0.408, 5.791, 20.235], [3.144, 9.542, 19.525], [4.604, 5.812, 23.862], [8.326, 5.688, 19.715], [2.161, 5.812, 23.907], [4.42, 4.087, 19.66], [3.883, 6.138, 15.595], [5.476, 7.755, 18.117], [4.606, 9.314, 23.856], [5.967, 5.809, 22.383], [5.706, 4.202, 18.162], [6.34, 2.217, 14.047], [6.517, 6.172, 16.07], [3.897, 5.347, 12.994], [3.031, 10.364, 12.434], [6.411, 8.473, 11.908], [6.951, 4.584, 11.212], [7.213, 5.97, 13.158], [8.395, 4.719, 17.272], [5.691, 2.971, 12.17], [5.464, 0.707, 13.334], [3.596, 0.188, 14.989], [3.992, 8.228, 16.207], [9.905, 4.61, 16.317], [5.567, 0.31, 18.182], [6.927, 2.154, 17.907], [10.29, 2.808, 13.566], [8.048, 7.673, 18.198], [2.909, 4.141, 15.802], [5.399, 3.681, 14.733]]}, "structure_after_r2SCAN": {"cell_angstrom": [10.5, 10.5, 29.0], "elements": "Si Si O O Si O Si O Si Si O O O O O O Si O O Si O O Si O O O O O Si O O O O Si O O Si Si O O Si O Si Si O O Si Si O O O O O O Si O O O O O O O Si O O Si O Si Si O O Si O O O Hf Hf O Hf Hf O Hf Hf O O O O O O Hf O O O O O O O O O Hf Hf O O O Hf Hf O O O Hf O O O O Hf O Hf O O Hf Hf O Hf Hf Hf Hf O O O O O Hf O Hf O O O O O Hf O O O Hf O W O O O Ca Ca O O O O O Ca W O Ca Ca O Ca O", "tags": "10101111000111100010000110110000000110011110001110101001110001100001000111221222111212212211122122212112111212222121112212112121112222112121112211111111111111111111", "positions_angstrom": [[2.329, 4.517, 12.526], [3.743, 7.962, 6.129], [0.477, 9.353, 12.382], [6.683, 7.696, 8.024], [-0.094, 4.964, 10.796], [1.269, 7.894, 9.422], [9.473, 8.741, 12.213], [2.705, 5.601, 9.181], [7.82, 4.75, 7.182], [2.595, 2.684, 7.458], [5.491, 1.182, 6.295], [-0.328, 4.095, 18.027], [8.982, 5.146, 14.471], [4.635, 8.613, 13.614], [8.223, 9.529, 12.698], [7.615, 5.301, 8.7], [2.109, 6.927, 8.438], [10.08, 1.79, 8.294], [6.316, 6.59, 10.469], [6.416, 6.373, 8.908], [4.412, 10.348, 8.257], [3.906, 3.559, 7.777], [4.159, 0.345, 6.721], [1.345, 9.748, 16.136], [9.508, 7.244, 12.934], [9.396, 4.462, 7.018], [4.212, 1.43, 10.341], [5.885, 9.894, 10.435], [6.806, 7.455, 6.412], [1.114, 6.364, 7.306], [6.284, 1.548, 8.792], [2.072, 2.208, 8.894], [2.573, 7.153, 5.277], [4.028, 4.717, 8.898], [5.128, 5.672, 8.245], [-0.024, 3.438, 10.226], [10.144, 7.68, 9.428], [6.64, 1.864, 7.226], [7.368, 5.939, 6.156], [1.069, 0.919, 13.793], [1.346, 0.191, 12.275], [2.757, 3.109, 11.737], [1.816, 0.558, 15.3], [9.496, 8.738, 6.484], [3.752, 9.564, 5.829], [1.523, 3.654, 6.785], [4.077, 10.108, 13.459], [0.606, 2.065, 9.591], [4.654, 4.065, 10.208], [0.493, 5.216, 5.089], [9.134, 4.864, 11.898], [6.892, 3.44, 6.949], [1.266, 5.322, 11.552], [9.544, 8.254, 8.045], [1.056, 6.641, 5.714], [10.005, 6.063, 9.699], [9.376, 8.437, 10.599], [0.77, 1.094, 10.974], [3.296, 7.754, 7.693], [2.926, 1.389, 6.568], [8.011, 1.134, 6.829], [1.839, 1.885, 16.228], [4.224, 2.786, 11.154], [10.473, 7.84, 5.532], [5.292, 7.533, 5.796], [9.605, 1.288, 6.8], [10.063, 10.273, 6.419], [5.252, 0.468, 9.515], [0.107, 3.94, 6.081], [7.954, 8.522, 5.942], [10.096, 2.412, 5.692], [8.611, 5.941, 13.104], [2.228, 7.569, 17.84], [7.75, 9.396, 19.905], [1.175, 4.152, 21.791], [7.895, 0.65, 23.173], [5.11, 5.816, 14.292], [3.893, 7.656, 21.597], [2.648, 0.653, 23.182], [5.309, 2.402, 22.072], [7.688, 0.364, 17.87], [0.891, 9.25, 18.118], [0.987, 2.431, 18.158], [9.146, 4.155, 21.587], [-0.141, 2.438, 19.938], [9.144, 0.654, 21.59], [3.944, 2.406, 23.549], [5.038, 9.346, 19.988], [3.894, 0.656, 21.595], [0.062, 5.903, 22.072], [1.445, 3.99, 13.766], [7.748, 2.688, 13.356], [7.845, 2.468, 19.407], [9.143, 7.654, 21.588], [1.174, 7.655, 21.792], [0.005, 0.649, 18.049], [9.192, 2.405, 23.547], [6.752, 9.404, 23.596], [6.751, 5.898, 23.602], [6.404, 9.428, 18.381], [5.309, 9.403, 22.074], [0.485, 5.533, 16.245], [6.477, 1.648, 15.552], [1.501, 2.403, 23.608], [8.816, 7.622, 19.485], [8.92, 0.649, 19.427], [2.556, 2.147, 19.26], [1.502, 9.403, 23.607], [-0.224, 9.353, 19.889], [2.646, 7.653, 23.184], [6.424, 0.652, 21.781], [3.894, 4.16, 21.597], [1.174, 0.653, 21.794], [2.537, 5.915, 19.734], [0.061, 2.402, 22.076], [4.984, 2.438, 19.924], [6.238, 6.078, 17.824], [5.028, 6.002, 19.821], [9.193, 9.399, 23.547], [7.898, 7.649, 23.174], [8.828, 4.133, 19.588], [6.75, 2.4, 23.596], [3.881, 0.657, 19.509], [3.664, 7.646, 19.446], [0.06, 9.402, 22.076], [1.068, 5.936, 18.338], [6.424, 4.153, 21.782], [-0.294, 7.589, 18.001], [9.775, 2.883, 15.709], [2.228, 4.216, 17.912], [6.42, 7.651, 21.789], [2.646, 4.152, 23.183], [9.193, 5.9, 23.544], [7.897, 4.15, 23.172], [-0.223, 5.889, 19.947], [2.537, 9.602, 19.248], [3.944, 5.904, 23.559], [7.712, 5.79, 19.435], [1.501, 5.903, 23.603], [3.816, 4.179, 19.376], [3.563, 6.164, 15.376], [4.917, 7.802, 17.84], [3.946, 9.405, 23.553], [5.307, 5.9, 22.08], [5.083, 4.319, 17.85], [6.134, 2.273, 13.964], [6.211, 6.296, 15.839], [3.68, 5.327, 12.804], [2.926, 10.351, 12.294], [6.395, 8.464, 11.882], [6.799, 4.509, 11.177], [7.005, 6.027, 13.003], [7.894, 4.648, 17.083], [5.466, 2.945, 12.152], [5.28, 0.703, 13.32], [3.321, 0.048, 14.86], [3.48, 8.251, 15.981], [9.454, 4.545, 16.164], [4.953, 0.381, 17.883], [6.307, 2.266, 17.737], [10.068, 2.754, 13.447], [7.485, 7.779, 17.92], [2.626, 4.186, 15.668], [5.219, 3.768, 14.601]]}, "run_times": ["melt and quench of 2 cells with the learned potential PET-MAD, 64 runs (164 atoms): 2,000 to 4,723 s each on 4 vCPUs (AMD EPYC, Intel Xeon).", "r²SCAN relaxation, 128 runs (164 atoms): 108 to 701 s each on 16 vCPUs (AMD EPYC, Intel Xeon).", "HSE06 single point, 4 runs (164 atoms): 412 to 460 s each on 16 vCPUs (AMD EPYC)."]}